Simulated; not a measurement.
{"formula": "Cs2KHgCl5", "space_group": "Cmc2_1", "property": "electric field gradients and quadrupole couplings", "method": {"name": "r²SCAN+rVV10", "program": "dft", "known_error": "These runs use's own PAW data, which differ from the ground state's."}, "notes": ["The gradients are for atoms at rest. Vzz is the tensor's principal value of largest size. A coupling is the size of eQVzz/h, for the isotope's tabulated quadrupole moment Q (Stone, IAEA, INDC(NDS)-0833, 2021). A site's number counts its element's sites in the structure's order.", "Spin–orbit coupling is left out, which can move the gradients at and beside Hg. In our tests it moved some heavy elements' by next to nothing, and Bi's in Bi₂Se₃ by over half.", "We haven't compared a gradient at Hg with measurement, so the known error doesn't cover it.", "The remaining notes are on the crystal's structure and ground state.", "The gap of a halide in r²SCAN+rVV10 is typically 25 to 35% too narrow, by our tests."], "structure": {"cell": {"a": 4.589, "b": 18.567, "c": 13.896}, "sites": [["Cs", "4a", 0, 0.105, 0], ["Cs", "4a", 0, 0.1534, 0.3804], ["K", "4a", 0, 0.2105, 0.6767], ["Hg", "4a", 0, 0.4791, 0.2526], ["Cl", "4a", 0, 0.042, 0.6638], ["Cl", "4a", 0, 0.2816, 0.0357], ["Cl", "4a", 0, 0.3414, 0.314], ["Cl", "4a", 0, 0.3832, 0.6922], ["Cl", "4a", 0, 0.4792, 0.9262]], "relaxed_in": "r²SCAN+rVV10", "starting_structure": "a calculated one from the Alexandria database"}, "values": {"sites": {"Cs1": {"Vzz_1e21_V_per_m2": -4.91, "asymmetry": 0.25, "isotope": "133Cs", "quadrupole_coupling_size_MHz": 0.407, "highest_NQR_line_MHz": 0.087}, "Cs2": {"Vzz_1e21_V_per_m2": 4.94, "asymmetry": 0.17, "isotope": "133Cs", "quadrupole_coupling_size_MHz": 0.409, "highest_NQR_line_MHz": 0.087}, "K": {"Vzz_1e21_V_per_m2": 1.7, "asymmetry": 0.61, "isotope": "39K", "quadrupole_coupling_size_MHz": 2.48, "highest_NQR_line_MHz": 1.32}, "Hg": {"Vzz_1e21_V_per_m2": 6.87, "asymmetry": 0.08, "Vzz_axis": "along a", "isotope": "201Hg", "quadrupole_coupling_size_MHz": 64.3, "highest_NQR_line_MHz": 32.2}, "Cl1": {"Vzz_1e21_V_per_m2": 12.8, "asymmetry": 0.73, "isotope": "35Cl", "quadrupole_coupling_size_MHz": 25.3, "highest_NQR_line_MHz": 13.7}, "Cl2": {"Vzz_1e21_V_per_m2": -0.94, "asymmetry": 0.35, "isotope": "35Cl", "quadrupole_coupling_size_MHz": 1.85, "highest_NQR_line_MHz": 0.946}, "Cl3": {"Vzz_1e21_V_per_m2": 9.58, "asymmetry": 0.1, "isotope": "35Cl", "quadrupole_coupling_size_MHz": 18.9, "highest_NQR_line_MHz": 9.47}, "Cl4": {"Vzz_1e21_V_per_m2": 9.94, "asymmetry": 0.07, "isotope": "35Cl", "quadrupole_coupling_size_MHz": 19.6, "highest_NQR_line_MHz": 9.82}, "Cl5": {"Vzz_1e21_V_per_m2": 13.5, "asymmetry": 0.12, "isotope": "35Cl", "quadrupole_coupling_size_MHz": 26.7, "highest_NQR_line_MHz": 13.4}}}, "ground_state": {"method": "r²SCAN+rVV10", "program": "dft", "energy_above_hull_meV_per_atom": 37, "magnetic_order": "none"}, "run_times": {"this_property": ["r²SCAN+rVV10 single point with electric field gradients (18 atoms, 80 k-points): 99 s on 4 vCPUs (Intel Xeon)."]}}